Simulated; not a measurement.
{"formula": "Sr3SnO", "space_group": "Pm-3m", "property": "point defect", "of": {"defect": "B on Sn's site"}, "method": {"name": "r²SCAN+rVV10 supercell at one k-point, searched from several starting structures in PBEsol, corrected for its size, and set against HSE06's band edges", "program": "VASP 6.6.1, with our DFT code for the band edges and the permittivity, and pydefect 0.10.1 for the correction", "known_error": "Twenty-four acceptors' levels were 0.26 eV from measured ones on average, and mostly too deep; formation energies were 0.5 eV off for Schottky and Frenkel pairs, nearly all in halides, and a like calculation of neutral oxygen vacancies was 0.8 eV off; those tests had no host whose gap r²SCAN closes."}, "notes": ["O₂ is taken as no richer than at 1000 K and 1 bar, and all else is at 0 K.", "The values leave out spin–orbit coupling."], "caution": "Some of these results are doubtful; see the notes after them.", "structure": {"cell": {"a": 5.121}, "sites": [["Sr", "3c", 0, 0.5, 0.5], ["Sn", "1a", 0, 0, 0], ["O", "1b", 0.5, 0.5, 0.5]], "relaxed_in": "r²SCAN+rVV10", "starting_structure": "a calculated one from the Materials Project"}, "values": {"host_band_gap_eV": 0.16, "stable_charges": [0, -1], "transition_levels": [{"charges": "0/-1", "above_valence_band_eV": 0.09, "below_conduction_band_eV": 0.07}], "formation_energy_with_fermi_level_at_valence_band_top_eV": {"+1": 3.33, "0": 3.03, "-1": 3.12}, "formation_energy_with_fermi_level_in_mid_gap_eV": 3.03, "growth_for_these_energies": {"favours_the_defect": "most", "chemical_potentials_from_elements_at_0_K_eV": {"B": -0.62, "Sn": -2.63}, "in_equilibrium_with": ["elemental Sr", "solid SrO from the Materials Project", "solid SrB₆ from the Materials Project"]}, "unpaired_electrons": {"0": 1, "-1": 0}}, "ground_state": {"method": "r²SCAN+rVV10", "program": "our DFT code", "energy_above_hull_meV_per_atom": 0, "magnetic_order": "none"}, "notes_on_the_results": {"notes": ["Charges from +1 to −1 were calculated, in a supercell of 50 atoms whose images lie 11.5 Å apart. There, at one mean-value k-point, away from Γ, VASP relaxed eight defect structures with PBEsol, and then, with r²SCAN+rVV10, the best at each charge that the defect held. A relaxation stops, often at its first step in the second functional, once it is predicted to gain under 4 meV more in the first or 8 meV in the second, and that gain is counted. One that runs out of steps may have up to 50 meV left. The size correction (after Kumagai and Oba) uses a static permittivity of 47, from our DFT code's perturbation theory with r²SCAN. That functional gives this crystal next to no gap, so the permittivity is a rough one, from a coarse k-mesh that avoids the points of high symmetry.", "Aligned by the mean electrostatic potential, HSE06's valence-band top lies 0.12 eV below r²SCAN+rVV10's, and its conduction-band bottom 0.04 eV above r²SCAN+rVV10's, whose gap is 0.00 eV with the supercell's settings. Since its bands meet or nearly do, r²SCAN+rVV10's edges needn't be the same states as HSE06's, so whatever rests on them is rough. Unless it is said below, a deep level stays put while those edges move, so its depth changes by that edge's shift.", "No positive state was found to be stable in the gap (though the crossing (+1/0) lies only 0.30 eV inside the valence band).", "At a charge of −1, it has 12 Sr at 3.48 to 3.60 Å, where Sn had 12 Sr at 3.62 Å. At a charge of 0, with one unpaired electron and 56% of the atoms' spin on one B, it has 10 Sr at 3.21 to 3.88 Å, where Sn had 12 Sr at 3.62 Å (of which 2 Sr are now 3.98 to 4.02 Å away), and lies 0.4 Å off the site.", "At a charge of +1 at least one starting structure didn't settle, or rearranged the whole cell, and is left out.", "The level (0/−1) lies so near the conduction-band bottom that the charge −1 may not be stable. Only the nearest neighbours are listed, so longer bonds may be left out.", "The remaining notes are on the crystal's structure and ground state.", "The ground state's bands, in r²SCAN+rVV10, touch or overlap only slightly, and that functional can close a real gap."]}, "run_times": {"this_property": ["Our DFT code, r²SCAN single point, 2 runs (5 atoms): 6 s (5×5×5 k-mesh) and 9 s (686 k-points) on 4 vCPUs (AMD EPYC).", "Our DFT code, r²SCAN single point with band energies, 4 runs (5 atoms): from 5 s (128 k-points, bands at 4 k-points) to 22 s (500 k-points, bands at 204 k-points) on 4 vCPUs (AMD EPYC), summing to 47 s.", "Our DFT code, HSE06 single point (5 atoms, 108 k-points): 8 s on 16 vCPUs (AMD EPYC).", "Our DFT code, HSE06 single point with band energies, 3 runs (5 atoms, 108 k-points, bands at 2 k-points): 16 to 23 s each on 16 vCPUs (AMD EPYC), summing to 59 s.", "Our DFT code, r²SCAN DFPT permittivity and Born charges with their ground state (5 atoms, 54 k-points): 31 s on 4 vCPUs (AMD EPYC).", "Our DFT code, r²SCAN DFPT Γ-point phonons with their ground state (5 atoms, 54 k-points): 1.8 min on 4 vCPUs (AMD EPYC).", "pydefect, finite-size charge corrections, 13 runs: 2 to 3 s each on 4 vCPUs, summing to 30 s.", "Its runs, timed or not, include those on the perfect crystal, and any on an element, but not those behind its hull of competing phases."]}}